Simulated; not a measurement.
{"formula": "Ti2Au3Zn", "space_group": "P-3m1", "property": "electric field gradients and quadrupole couplings", "method": {"name": "r²SCAN", "program": "dft", "known_error": "These runs use the DFT code's usual PAW data, as the ground state did."}, "notes": ["The gradients are for atoms at rest. Vzz is the tensor's principal value of largest size. A coupling is the size of eQVzz/h, for the isotope's tabulated quadrupole moment Q (Stone, IAEA, INDC(NDS)-0833, 2021). A site's number counts its element's sites in the structure's order.", "Spin–orbit coupling is left out, which can move the gradients at and beside Au. In our tests it moved some heavy elements' by next to nothing, and Bi's in Bi₂Se₃ by over half.", "The gradients are those of the magnetic state, whose order, uneven filling of the orbitals or slight distortion can give a site a gradient or an asymmetry that the structure's symmetry forbids. Where it makes a site's atoms differ, the largest is given. An NQR line leaves out the hyperfine field of that order, which would split it.", "The remaining notes are on the crystal's structure and ground state.", "r²SCAN can give a metal moments that are too large, or that the real one lacks, and can choose the wrong order."], "caution": "Some of these results are doubtful; see the notes after them.", "values": {"sites": {"Ti1": {"Vzz_1e21_V_per_m2": -1.89, "asymmetry": 0.0, "isotope": "49Ti", "quadrupole_coupling_size_MHz": 11.3, "highest_NQR_line_MHz": 2.42}, "Ti2": {"Vzz_1e21_V_per_m2": -1.81, "asymmetry": 0.0, "isotope": "49Ti", "quadrupole_coupling_size_MHz": 10.8, "highest_NQR_line_MHz": 2.31}, "Ti3": {"Vzz_1e21_V_per_m2": 2.93, "asymmetry": 0.0, "isotope": "49Ti", "quadrupole_coupling_size_MHz": 17.5, "highest_NQR_line_MHz": 3.74}, "Au1": {"Vzz_1e21_V_per_m2": -7.57, "asymmetry": 0.0, "Vzz_axis": "along c (towards a neighbouring Ti)", "isotope": "197Au", "quadrupole_coupling_size_MHz": 100, "highest_NQR_line_MHz": 50.1}, "Au2": {"Vzz_1e21_V_per_m2": 4.63, "asymmetry": 0.0, "Vzz_axis": "along c (along its bonds to Ti and Zn)", "isotope": "197Au", "quadrupole_coupling_size_MHz": 61.2, "highest_NQR_line_MHz": 30.6}, "Au3": {"Vzz_1e21_V_per_m2": 2.68, "asymmetry": 0.0, "Vzz_axis": "along c (along its bonds to Ti and Zn)", "isotope": "197Au", "quadrupole_coupling_size_MHz": 35.5, "highest_NQR_line_MHz": 17.7}, "Zn": {"Vzz_1e21_V_per_m2": 0.59, "asymmetry": 0.0, "isotope": "67Zn", "quadrupole_coupling_size_MHz": 1.74, "highest_NQR_line_MHz": 0.522}}}, "structure": {"cell": {"a": 4.547, "c": 11.109}, "sites": [["Ti", "1a", 0, 0, 0], ["Ti", "1b", 0, 0, 0.5], ["Ti", "2d", "1/3", "2/3", 0.1447], ["Au", "2c", 0, 0, 0.2523], ["Au", "2d", "1/3", "2/3", 0.4017], ["Au", "2d", "1/3", "2/3", 0.8862], ["Zn", "2d", "1/3", "2/3", 0.6458]], "relaxed_in": "r²SCAN", "starting_structure": "a calculated one from the Alexandria database"}, "ground_state": {"method": "r²SCAN", "program": "dft", "energy_above_hull_meV_per_atom": 67, "magnetic_order": "ferromagnetic"}, "notes_on_the_results": {"notes": ["By Löwdin's projections in the DFT code, Au1's d orbitals hold 9.64 electrons, and dxy + dx²−y² − (dxz + dyz)/2 − dz² is +0.05, with z along the axis of Vzz; Au2's d orbitals hold 9.68 electrons, and dxy + dx²−y² − (dxz + dyz)/2 − dz² is 0.00, with z along the axis of Vzz; Au3's d orbitals hold 9.58 electrons, and dxy + dx²−y² − (dxz + dyz)/2 − dz² is −0.05, with z along the axis of Vzz. These counts move charge from anions to cations, so they compare only between sites with like neighbours, and to about 0.03 electron. A positive imbalance makes Vzz more positive, but uneven p orbitals, which aren't counted, often outweigh it.", "The gradient at Au1, Au2 and Au3 is less sure than the known error says. Those of linear gold(I) were 11 to 38% too small, and those of square-planar gold(III) up to 1.9 mm/s off, most of all where the measured one is near zero.", "At Ti1, Ti2, Ti3 and Zn, a coarser mesh of k-points may change the gradient by up to a quarter, or by 0.04 × 10²¹ V/m² where it is small.", "The remaining notes are on the crystal's structure and ground state.", "The crystal's relaxation moved far from the starting structure."]}, "run_times": {"this_property": ["r²SCAN single point with electric field gradients (12 atoms, 1,125 k-points, spin-polarised): 76 s on 16 vCPUs (Intel Xeon).", "r²SCAN single point with electric field gradients on a coarser k-mesh as a check (12 atoms, 605 k-points, spin-polarised): 5.0 min on 4 vCPUs (Intel Xeon).", "r²SCAN single point (12 atoms, 576 k-points, spin-polarised): 62 s on 16 vCPUs (Intel Xeon).", "Together these used 57 vCPU-minutes."]}}